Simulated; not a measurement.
{"formula": "CsRbPdSe2", "space_group": "Imm2", "property": "band gap", "method": {"name": "HSE06, without phonons or spin–orbit coupling, but for the values that name the coupling", "program": "dft", "known_error": "In our tests on nine compounds of Pd, Pt or Ir without moments, none an oxide, fluoride or chloride, HSE06 missed the measured gap by 0.3 eV on average, either way."}, "notes": ["HSE06's band edges were sought on its k-mesh, at points where the ground state's bands lie at or near their edges, and where its own levels pointed to a narrower gap. So a place that symmetry doesn't fix is usually taken from those bands, and is only rough.", "Coordinates of k are in the reciprocal axes of the conventional cell."], "structure": {"cell": {"a": 3.815, "b": 7.721, "c": 10.326}, "sites": [["Cs", "2a", 0, 0, 0], ["Rb", "2a", 0, 0, 0.3875], ["Pd", "2b", 0, 0.5, 0.192], ["Se", "4d", 0, 0.2098, 0.6915]], "relaxed_in": "r²SCAN+rVV10", "starting_structure": "a calculated one from the Open Quantum Materials Database"}, "values": {"band_gap_eV": 1.82, "gap_type": "indirect", "valence_top_at": "Γ", "conduction_bottom_at": "near k = (0.28, 0.49, 0.01)", "least_direct_gap_eV": 2.46, "least_direct_gap_at": "zone-boundary point k = (0.5, 0.5, 0.5)", "band_gap_with_spin_orbit_eV": 1.8}, "ground_state": {"method": "r²SCAN+rVV10", "program": "dft", "energy_above_hull_meV_per_atom": 8, "band_gap_eV": 1.08, "magnetic_order": "none"}, "notes_on_the_results": {"notes": ["The gap with spin–orbit coupling is HSE06's, less the 0.02 eV that the coupling takes from the gap in r²SCAN on this structure."]}, "run_times": {"this_property": ["HSE06 single point with band energies (5 atoms, 135 k-points, bands at 8 k-points): 19 s on 16 vCPUs (AMD EPYC).", "r²SCAN single point, 2 runs (5 atoms): 8 s (72 k-points) and 20 s (288 k-points) on 4 vCPUs (Intel Xeon).", "r²SCAN single point with band energies, 3 runs (5 atoms, 72 k-points): from 8 s (bands at 15 k-points) to 24 s (bands at 78 k-points) on 4 vCPUs (Intel Xeon), summing to 44 s.", "r²SCAN+SOC single point with band energies (5 atoms, 72 k-points, with a search for the band edges over many further k-points): 16 s on 16 vCPUs (AMD EPYC).", "Together these used 14 vCPU-minutes.", "Of these, the runs added for a study of the band edges with spin–orbit coupling (methods run: r²SCAN, r²SCAN+SOC) used 9.1 vCPU-minutes.", "A calculation may also rest on runs that weren't added for it."]}}